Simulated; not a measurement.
{"formula": "Ba2CrF6", "space_group": "Cmce", "property": "orbital make-up of the electronic states", "method": {"name": "r²SCAN+U (U = 1 eV on Cr), with Löwdin's projections of the states", "program": "our DFT code", "known_error": "In our tests on eleven compounds of Cr to Ni, VASP's U, which acts on other orbitals than our DFT code's, gave the d states 1 to 9 points more of the valence edge, in one made the lowest empty state another band's, and moved the d states' centre up by up to 0.4 eV and the anion's p down by up to 0.6 in the five where those were compared, while another choice of orbitals often changes a share by 10 to 60% of itself."}, "notes": ["Our DFT code projects the states on free atoms' orbitals, made orthogonal by Löwdin's method, and our own script averages over energy, so counts and shares are approximate.", "A shell's centre is the mean energy of the middle 80% of its filled states, over all its element's atoms, and its marks are the means around their 10% and 90% points. Its count includes its share of the bonds, so a formally empty shell has one too.", "What a shell has below the lowest energy that is counted, as in the 2s bands of N, O and F, is left out, so its count can be short.", "Energies are from the valence-band top, and states are counted down to −12 eV, or −17 for Ba 5p. A shell may have gaps between its marks, so its centre is a mean and needn't be a level. Weight in a distant band can pull a mark far out, and the centre too.", "The U lowers the filled states of the shell that it acts on and raises the empty ones, so these figures depend on its size.", "The shares of the highest filled and the lowest empty state are means over any states that are degenerate with them. Those within 0.3 eV can differ, since a flatter band nearby can outweigh that state.", "The rest of the states lies in shells that aren't named, such as most elements' outer s, or in no orbital, as between the atoms. Most metals' empty p shells aren't projected on, so their neighbours' counts and shares take in part of that weight.", "The empty d shell of Ba is projected on for the shares, and not for the counts.", "The d shell of Ba is wide enough to take in part of the neighbours' states, so its weight in the filled states can be too high.", "These states are calculated without spin–orbit coupling, which would split Ba 5p.", "The remaining notes are on the crystal's structure and ground state.", "In our tests on five chlorides and bromides, the gap in r²SCAN with a U was up to 1.5 eV too narrow. We have tested no fluoride, whose gap may be several eV too narrow.", "r²SCAN+U can choose the wrong magnetic order, or give one to a crystal that really has none."], "caution": "The crystal's structure or ground state is in some doubt; see the notes after the results.", "values": {"filled_shells": {"Ba 5p": {"electrons_per_atom": 5.9, "centre_eV": -12.94, "lower_mark_eV": -13.1, "upper_mark_eV": -11.8}, "Cr 3d": {"electrons_per_atom": 4.3, "centre_eV": -1.83, "lower_mark_eV": -6.5, "upper_mark_eV": -0.2}, "F 2p": {"electrons_per_atom": 5.7, "centre_eV": -5.69, "lower_mark_eV": -6.8, "upper_mark_eV": -4.8}}, "shares_within_0.3_eV_of_the_valence_band_top_percent": {"Cr 3d": 80, "F 2p": 11, "Ba 5d": 1, "the rest": 8}, "shares_within_0.3_eV_of_the_conduction_band_bottom_percent": {"Cr 3d": 77, "F 2p": 14, "Ba 5d": 2, "the rest": 7}, "shares_of_the_highest_filled_state_percent": {"Cr 3d": 75, "F 2p": 13, "Ba 5d": 1, "the rest": 11}, "shares_of_the_lowest_empty_state_percent": {"Cr 3d": 74, "F 2p": 12, "Ba 5d": 3, "the rest": 10}, "other_spins_edge_below_the_valence_band_top_eV": 4.56, "other_spins_edge_above_the_conduction_band_bottom_eV": 0.5, "top_and_bottom_have_opposite_spins": false}, "structure": {"cell": {"a": 15.96, "b": 5.914, "c": 5.993}, "sites": [["Ba", "8d", 0.3468, 0, 0], ["Cr", "4a", 0, 0, 0], ["F", "8d", 0.1224, 0, 0], ["F", "8e", 0.25, 0.2481, 0.25], ["F", "8f", 0, 0.301, 0.1485]], "relaxed_in": "r²SCAN+U (U = 1 eV on Cr)", "starting_structure": "a calculated one from the Materials Project"}, "ground_state": {"method": "r²SCAN+U", "program": "our DFT code", "energy_above_hull_meV_per_atom": 34, "magnetic_order": "ferromagnetic", "kind_of_order_is_decided_in_this_method": false}, "notes_on_the_results": {"notes": ["The highest energy at which Ba 5p holds most of the states is −12.60 eV, and the next band begins 5.00 eV above that.", "The remaining notes are on the crystal's structure and ground state.", "The crystal's relaxation moved far from the starting structure.", "The lowest calculated mixture of competing phases rests on the fitted energy of Cr, with which that metal's compounds are usually off by 0.1 eV for each of its atoms, and seldom by over 0.3. Alloys and other metal-rich compounds of Cr are left out in r²SCAN+U, and one of them might lower the mixture.", "The magnetic order is undecided, since the lowest states are too close to rank with confidence.", "The electrons with a U may settle in several states, and this is the lowest that a search found in this cell."]}, "run_times": {"this_property": ["Our DFT code, r²SCAN+U single point with density of states, 2 runs (18 atoms, 5×5×5 k-mesh, 10×10×10 k-mesh for the density of states, spin-polarised): 68 to 87 s each on 16 vCPUs (AMD EPYC).", "Of these, the runs added for the analysis of the shells (methods run: r²SCAN+U) used 18 vCPU-minutes.", "Of these, the runs added for the analysis of the band edges (methods run: r²SCAN+U) used 23 vCPU-minutes.", "A calculation may also rest on runs that weren't added for it."]}}